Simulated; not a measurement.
{"formula": "K2UTiO6", "space_group": "Fm-3m", "property": "electric field gradients and quadrupole couplings", "method": {"name": "r²SCAN", "program": "dft", "known_error": "In our tests on 74 crystals, 83 quadrupole couplings of various elements lay typically 10% from the measured ones, and within 25% four times in five, though small ones can be far off."}, "notes": ["The gradients are for atoms at rest. Vzz is the tensor's principal value of largest size. A coupling is the size of eQVzz/h, for the isotope's tabulated quadrupole moment Q (Stone, IAEA, INDC(NDS)-0833, 2021).", "Spin–orbit coupling is left out, which can move the gradients at and beside U. In our tests it moved some heavy elements' by next to nothing, and Bi's in Bi₂Se₃ by over half.", "The remaining notes are on the crystal's structure and ground state.", "Where empty 5f levels set the gap, that in r²SCAN can be far narrower than a hybrid functional's, and we haven't tested it against measurement.", "With spin–orbit coupling a gap in r²SCAN is usually too narrow, so it needn't be nearer the real one than the gap without."], "structure": {"cell": {"a": 8.13}, "sites": [["K", "8c", 0.25, 0.25, 0.25], ["U", "4a", 0, 0, 0], ["Ti", "4b", 0.5, 0.5, 0.5], ["O", "24e", 0.2566, 0, 0]], "relaxed_in": "r²SCAN", "starting_structure": "a calculated one from the Alexandria database"}, "values": {"sites": {"K": {"Vzz_1e21_V_per_m2": 0.0}, "U": {"Vzz_1e21_V_per_m2": 0.0}, "Ti": {"Vzz_1e21_V_per_m2": 0.0}, "O": {"Vzz_1e21_V_per_m2": 2.84, "asymmetry": 0.0, "Vzz_axis": "along ⟨100⟩ (along its bonds to Ti and U)", "isotope": "17O", "quadrupole_coupling_size_MHz": 1.76, "highest_NQR_line_MHz": 0.527}}}, "ground_state": {"method": "r²SCAN", "program": "dft", "energy_above_hull_meV_per_atom": 20, "magnetic_order": "none"}, "notes_on_the_results": {"notes": ["Among the atoms of O, Vzz lies along 3 different directions.", "By Löwdin's projections, O's p orbital along the axis of Vzz holds 1.55 electrons, and the two across it 1.67 each on average. These counts move charge from anions to cations, so they compare only between sites with like neighbours, and to about 0.03 electron. In our tests an imbalance of under 0.2 electron followed the gradient poorly."]}, "run_times": {"this_property": ["r²SCAN single point with electric field gradients (10 atoms, 7×7×7 k-mesh): 7 s on 4 vCPUs (Intel Xeon).", "r²SCAN single point (10 atoms, 7×7×7 k-mesh): 7 s on 4 vCPUs (Intel Xeon).", "Together these used 56 vCPU-seconds."]}}